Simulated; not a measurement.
{"formula": "Y2Ti2O5S2", "space_group": "I4/mmm", "property": "lattice thermal conductivity", "of": {"temperature_K": 600}, "method": {"name": "the phonons' Boltzmann equation with three-phonon, four-phonon and isotope scattering, and wave-like tunnelling between branches, on forces from r²SCAN", "program": "The DFT code, phono3py 4.13 and FourPhonon 1.3, with our own scripts for the force constants", "known_error": "In our test of r²SCAN near 300 K on 7 crystals with such strongly damped phonons, it was typically a factor of 1.4 from the measured value, and mostly too low."}, "notes": ["The crystal is taken as perfectly ordered, and any mixing of its elements on one kind of site, as in a solid solution, would usually lower the conductivity, and greatly if their masses differ widely.", "The conductivity is a mean over directions, for the perfect lattice as it is at 0 K, whether or not that survives to this temperature.", "The force constants were fitted to the forces in 80 randomly displaced supercells, with Born charges found by perturbation theory with r²SCAN.", "The strongest bonds set the cubic forces' share, which says little of a loosely held atom.", "The carriers' medians are weighted by the heat that each mode carries, and that of the free path needn't be the product of the other two. These medians follow whichever modes still carry the heat, so more scattering can raise them.", "The carriers' speed along a direction is only its part that way, and the figures that name no direction are of the mean.", "Branches are counted from the lowest at each wavevector.", "The phonons' mesh has 726 wavevectors, and a listed mode's share of the heat is that of all its equivalent wavevectors together. The modes nearest Γ also stand for the longer waves that the mesh misses, so their shares, and those of the lowest frequencies, depend on the mesh.", "Tunnelling between branches is in the conductivity, and is left out of the shares of the heat and of the medians.", "An element's sites are numbered in the order in which the structure lists them.", "Wavevectors q are in the reciprocal axes of the conventional cell.", "The remaining notes are on the crystal's structure and ground state.", "The gap in r²SCAN is typically 20 to 30% too narrow, by our tests."], "caution": "Some of these results are doubtful; see the notes after them.", "values": {"conductivity_W_per_m_K": 3.8, "conductivity_by_axis_W_per_m_K": {"a": 4.6, "b": 4.6, "c": 2.1}, "isotopically_pure_conductivity_W_per_m_K": 3.8, "conductivity_in_100_nm_grains_W_per_m_K": 3.1, "conductivity_by_axis_within_one_100_nm_grain_W_per_m_K": {"a": 4.0, "b": 4.0, "c": 1.5}, "frequency_below_which_heat_is_carried_in_100_nm_grains_cm-1": {"50%": 104, "90%": 358}, "percent_of_heat_by_the_lowest_three_branches_in_100_nm_grains": 48, "lattice_thermal_diffusivity_mm2_per_s": 1.4, "isochoric_heat_capacity_MJ_per_m3_K": 2.63, "heat_carriers": {"median_free_path_nm": 10, "median_speed_km_per_s": 3.5, "median_lifetime_ps": 2.9, "percent_of_heat_capacity_that_carries_half_the_heat": 1.2}, "heat_carriers_along_the_best_direction": {"median_speed_km_per_s": 3.0, "median_lifetime_ps": 2.5, "percent_of_heat_capacity_that_carries_half_the_heat": 1.1}, "heat_carriers_along_the_worst_direction": {"median_speed_km_per_s": 2.8, "median_lifetime_ps": 13, "percent_of_heat_capacity_that_carries_half_the_heat": 0.08}, "frequency_below_which_heat_is_carried_cm-1": {"50%": 84, "90%": 330}, "percent_of_heat_by_frequency_cm-1": {"0 to 50": 26, "50 to 100": 32, "100 to 150": 14, "150 to 200": 4, "200 to 250": 5, "250 to 300": 7, "300 to 350": 3, "350 to 400": 4, "over 400": 5}, "percent_of_heat_by_branch": {"1": 21, "2": 22, "3": 14, "4": 7, "5": 6, "6": 3, "7 to 33": 27}, "modes_that_carry_the_most_heat": [{"branch": 2, "at": "q = (1/11, 0, 1/3)", "equivalent_wavevectors": 8, "frequency_cm-1": 43, "speed_km_per_s": 4.5, "lifetime_ps": 13, "percent_of_heat": 4.3}, {"branch": 1, "at": "q = (1/11, 0, 0)", "equivalent_wavevectors": 4, "frequency_cm-1": 29, "speed_km_per_s": 3.8, "lifetime_ps": 25, "percent_of_heat": 3.7}, {"branch": 2, "at": "q = (1/11, 0, 0)", "equivalent_wavevectors": 4, "frequency_cm-1": 40, "speed_km_per_s": 4.7, "lifetime_ps": 16, "percent_of_heat": 3.4}, {"branch": 3, "at": "q = (1/11, 0, 1/3)", "equivalent_wavevectors": 8, "frequency_cm-1": 68, "speed_km_per_s": 6.9, "lifetime_ps": 4.4, "percent_of_heat": 3.3}, {"branch": 3, "at": "q = (1/11, 0, 0)", "equivalent_wavevectors": 4, "frequency_cm-1": 62, "speed_km_per_s": 7.3, "lifetime_ps": 5.5, "percent_of_heat": 2.9}, {"branch": 1, "at": "q = (1/11, 0, 1/3)", "equivalent_wavevectors": 8, "frequency_cm-1": 34, "speed_km_per_s": 3.5, "lifetime_ps": 14, "percent_of_heat": 2.7}, {"branch": 1, "at": "q = (0, 0, 1/3)", "equivalent_wavevectors": 2, "frequency_cm-1": 16, "speed_km_per_s": 3.3, "lifetime_ps": 100, "percent_of_heat": 2.7}, {"branch": 2, "at": "q = (0, 0, 1/3)", "equivalent_wavevectors": 2, "frequency_cm-1": 16, "speed_km_per_s": 3.3, "lifetime_ps": 100, "percent_of_heat": 2.7}], "heat_capacity_weighted_anharmonic_linewidth_percent_of_frequency": 6.4, "cubic_forces_at_classical_thermal_displacements_percent_of_harmonic": 22, "four_phonon_percent_of_heat_carrying_phonons_scattering": 11, "tunnelling_percent_of_conductivity": 18}, "structure": {"cell": {"a": 3.77, "c": 22.965}, "sites": [["Y", "4e", 0, 0, 0.3339], ["Ti", "4e", 0, 0, 0.0783], ["O", "2a", 0, 0, 0], ["O", "8g", 0, 0.5, 0.0991], ["S", "4e", 0, 0, 0.2047]], "relaxed_in": "r²SCAN", "starting_structure": "a calculated one from the Materials Project"}, "ground_state": {"method": "r²SCAN", "program": "dft", "energy_above_hull_meV_per_atom": 0, "magnetic_order": "none"}, "notes_on_the_results": {"notes": ["The conductivity would be 11% higher without four-phonon scattering, and 1% lower in the relaxation-time approximation.", "Our own correction for the longest sound waves, which phono3py's mesh samples poorly, gives 10% of the conductivity.", "The grains' walls are taken to scatter every phonon. The conductivity in grains includes 0.68 W/(m K) of tunnelling, which was calculated again with the walls' scattering added to the modes' widths. The values by axis within one grain include tunnelling.", "Tunnelling isn't calculated again for the mean values without four-phonon scattering and with one isotope of each element, but is held at 0.68 W/(m K).", "By the fitted force constants, the lowest optical mode at Γ is 74 cm⁻¹, moving the atoms mostly perpendicular to c, with 52% of its kinetic energy on Y, 23% on Ti and 16% on O (16% on O2); and the lowest mode of the waves that double the cell, at the zone-boundary point q = (0, 0, 1), is 40 cm⁻¹, moving the atoms mostly perpendicular to c, with 50% of its kinetic energy on Y, 18% on S, 16% on Ti and 15% on O (15% on O2). A mode can be low because its atoms are heavy, so these shares needn't show which atom is held most loosely.", "At 600 K its phonons are strongly damped. Heat then also shifts their frequencies, which is left out, and can change the value by a third or more.", "A separate calculation of its harmonic spectrum, by frozen waves, found no imaginary mode at its own wavevectors."]}, "run_times": {"this_property": ["Drawing of randomly displaced supercells: 2 s on 4 vCPUs (AMD EPYC).", "r²SCAN single point, 66 runs: from 7 s (55 atoms, 2×2×2 k-mesh) to 22 s (55 atoms, 18 k-points) on 16 vCPUs, summing to 13 min.", "r²SCAN single point, 18 runs: from 12 s to 49 s (both of those: 33 atoms, 12 k-points) on 4 vCPUs, summing to 7.1 min.", "r²SCAN DFPT permittivity and Born charges with their ground state (11 atoms, 128 k-points, further k-points of its own for the field's response): 43 s on 4 vCPUs (Intel Xeon 6975P-C).", "phono3py and FourPhonon, phonon Boltzmann transport with three-phonon scattering and randomly sampled four-phonon processes, after a fit of force constants to given forces (11 atoms, 726 three-phonon q-points): 3.0 min on 16 vCPUs (Intel Xeon).", "Together these used 4.8 vCPU-hours."]}}